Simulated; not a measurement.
{"formula": "BaInGa2", "space_group": "Pnma", "property": "orbital make-up of the electronic states", "method": {"name": "r²SCAN, with Löwdin's projections of the states", "program": "our DFT code", "known_error": "In our tests on 61 crystals, our DFT code and VASP agreed within 0.05 eV on a centre and 1 point on a share nine times in ten, but another choice of orbitals often changes a share by 10 to 60% of itself, and typically moves a centre by 0.1 eV, or by 0.3 for an early metal's d and 0.7 for a metal's p."}, "notes": ["Our DFT code projects the states on free atoms' orbitals, made orthogonal by Löwdin's method, and our own script averages over energy, so counts and shares are approximate.", "A shell's centre is the mean energy of the middle 80% of its filled states, over all its element's atoms, and its marks are the means around their 10% and 90% points. Its count includes its share of the bonds, so a formally empty shell has one too.", "Energies are from the Fermi level, and states are counted down to −17 eV. A shell may have gaps between its marks, so its centre is a mean and needn't be a level. Weight in a distant band can pull a mark far out, and the centre too.", "Densities of states are of both spins, and are converged to about 5%, except beside narrow peaks and in dips. Those at the Fermi level are averaged over about 0.1 eV, so beside a steep edge they take in its tail.", "The rest of the states lies in shells that aren't named, such as most elements' outer s, or in no orbital, as between the atoms. Most metals' empty p shells aren't projected on, so their neighbours' counts and shares take in part of that weight.", "The empty d shell of Ba is projected on for the shares, and not for the counts.", "The d shell of Ba is wide enough to take in part of the neighbours' states, so its weight at the Fermi level can be too high.", "These states are calculated without spin–orbit coupling, which would split Ba 5p and In 5p."], "values": {"filled_shells": {"Ba 5p": {"electrons_per_atom": 5.9, "centre_eV": -13.69, "lower_mark_eV": -13.9, "upper_mark_eV": -13.1}, "In 5s": {"electrons_per_atom": 1.1, "centre_eV": -5.52, "lower_mark_eV": -8.8, "upper_mark_eV": -2.3}, "In 5p": {"electrons_per_atom": 2.1, "centre_eV": -2.91, "lower_mark_eV": -8.5, "upper_mark_eV": -0.6}, "Ga 4s": {"electrons_per_atom": 1.2, "centre_eV": -6.16, "lower_mark_eV": -8.8, "upper_mark_eV": -2.5}, "Ga 4p": {"electrons_per_atom": 2.5, "centre_eV": -2.52, "lower_mark_eV": -7.7, "upper_mark_eV": -0.4}}, "states_at_the_fermi_level_per_eV_per_atom": 0.36, "mean_states_per_eV_per_atom_in_ranges_from_the_fermi_level": {"−1.5 to 0 eV": 0.55, "−0.3 to 0 eV": 0.4, "0 to 0.3 eV": 0.33, "0 to 1.5 eV": 0.33}, "shares_at_the_fermi_level_percent": {"Ga 4p": 46, "Ba 5d": 29, "In 5p": 15, "Ga 4s": 4, "In 5s": 3, "the rest": 3}, "states_at_the_fermi_level_per_eV_per_atom_of_its_element": {"Ba 5d": 0.41, "In 5s": 0.036, "In 5p": 0.22, "Ga 4s": 0.026, "Ga 4p": 0.33}}, "structure": {"cell": {"a": 7.882, "b": 4.547, "c": 12.064}, "sites": [["Ba", "4c", 0.1315, 0.25, 0.1338], ["In", "4c", 0.1461, 0.25, 0.438], ["Ga", "4c", 0.0345, 0.25, 0.6603], ["Ga", "4c", 0.2016, 0.25, 0.8434]], "relaxed_in": "r²SCAN", "starting_structure": "a calculated one from the Alexandria database"}, "ground_state": {"method": "r²SCAN", "program": "our DFT code", "energy_above_hull_meV_per_atom": 32, "magnetic_order": "none"}, "notes_on_the_results": {"notes": ["Within 1.5 eV of the Fermi level the density of states, per eV and atom and averaged over about 0.1 eV, is highest (0.67) at −0.95 eV. It stays above half of that from −2.28 to +0.18 eV, which reaches beyond those 1.5 eV. Within 1.5 eV of the Fermi level it is lowest (0.18) at +0.85 eV."]}, "run_times": {"this_property": ["Our DFT code, r²SCAN single point with density of states, 2 runs (16 atoms, 120 k-points, 810-point k-mesh for the density of states): 44 to 72 s each on 16 vCPUs.", "Of these, the runs added for the analysis of the shells (methods run: r²SCAN) used 12 vCPU-minutes.", "Of these, the runs added for the analysis of the Fermi level (methods run: r²SCAN) used 19 vCPU-minutes.", "A calculation may also rest on runs that weren't added for it."]}}